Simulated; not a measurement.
{"formula": "CoRh2Pt6", "space_group": "C2/m", "property": "plasma frequency and Fermi velocity", "method": {"name": "r²SCAN", "program": "The DFT code and BoltzTraP2 26.3.1", "known_error": "In our tests on 28 metals, its plasma frequencies missed the measured ones by 13% in the median and were mostly too high, most of all in the magnets Fe and FeSn, at 1.7 and 2.6 times the measured."}, "notes": ["BoltzTraP2 interpolated the bands from 14050 irreducible k-points. The sums over the Fermi surface are at 300 K, without spin–orbit coupling. The plasma frequency is Drude's, unscreened. All electrons are taken to have one mean free path λ, which isn't calculated. Correlations that make electrons heavier are left out.", "These are the figures of the magnetic order that is given, and can change much with that order.", "The remaining notes are on the crystal's structure and ground state.", "r²SCAN puts the magnetic metals Cr, Fe and Co too low in energy beside many of their compounds, so one that has been made can seem unstable, most of all where that element is among its competing phases.", "The magnetic orders were compared without spin–orbit coupling, which is strong on Rh, and can change which is lowest.", "r²SCAN can give a metal moments that are too large, or that the real one lacks, and can choose the wrong order."], "caution": "The crystal's structure or ground state is in some doubt; see the notes after the results.", "structure": {"cell": {"a": 14.293, "b": 2.744, "c": 8.257, "beta": 125.4}, "sites": [["Co", "2a", 0, 0, 0], ["Rh", "4i", 0.3349, 0, 0.6712], ["Pt", "4i", 0.0027, 0, 0.3273], ["Pt", "4i", 0.3317, 0, 0.3342], ["Pt", "4i", 0.3391, 0, 0.9973]], "relaxed_in": "r²SCAN", "starting_structure": "a calculated one from the Alexandria database"}, "values": {"plasma_frequency_eV": 5.81, "rms_fermi_velocity_1e5_m_per_s": 4.42, "resistivity_times_mean_free_path_1e-16_ohm_m2": 7.24, "lowest_plasma_frequency_eV": 3.9, "highest_plasma_frequency_eV": 7.04, "resistivity_times_mean_free_path_along_best_axis_1e-16_ohm_m2": 4.74, "resistivity_times_mean_free_path_along_worst_axis_1e-16_ohm_m2": 15.9}, "ground_state": {"method": "r²SCAN", "program": "dft", "energy_above_hull_meV_per_atom": 26, "magnetic_order": "antiferromagnetic"}, "notes_on_the_results": {"notes": ["The plasma frequency is 7.04 eV along b, 6.03 at 20° from the normal to the ab plane and 3.90 at 20° from a, with a root mean square of 5.81. On their own k-mesh, these sums have 0.97 states per eV and atom at the Fermi level.", "The resistivity times λ is 4.74 × 10⁻¹⁶ Ω m² along b, 7.11 at 19° from the normal to the ab plane and 15.9 at 19° from a, with a harmonic mean of 7.24.", "The remaining notes are on the crystal's structure and ground state.", "The crystal lies 26 meV per atom above another structure of this formula, one built by analogy with a form of Fe₂CoPt₆, in space group Fmmm."]}, "run_times": {"this_property": ["r²SCAN single point with band energies, 95 runs (18 atoms, 324 k-points, spin-polarised): from 57 s (bands at 160 k-points) to 3.4 min (bands at 261 k-points) on 16 vCPUs, summing to 3.2 h.", "BoltzTraP2, band interpolation and Boltzmann transport, 4 runs (18 atoms, 52 bands): from 5 s (91 irreducible k-points) to 23 s (1,594 irreducible k-points) on 4 vCPUs (Intel Xeon), summing to 45 s.", "BoltzTraP2, band interpolation and Boltzmann transport, 2 runs (18 atoms, 52 bands): 79 s (4,865 irreducible k-points) and 11 min (14,050 irreducible k-points) on 32 vCPUs.", "Together these used 57 vCPU-hours."]}}